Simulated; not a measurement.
{"formula": "CsErZnSe3", "space_group": "Cmcm", "property": "relaxed structure and ground state", "method": {"name": "optB86b-vdW", "program": "VASP 6.6.1", "in_general": "The crystal is relaxed with density functional theory in VASP, a plane-wave PAW code, using optB86b-vdW, a nonlocal van der Waals functional, with spin. DFT starts from a learned potential's guess (PET-MAD or PET-OMat) where that lies near the starting structure, and from the starting structure too where the guess goes far. A few collinear magnetic orders are tried wherever a moment survives, and the relaxation keeps the starting symmetry unless such an order lowers it. All this is at 0 K, for perfectly ordered crystals, without zero-point energy, spin–orbit coupling or a Hubbard U. VASP gives the energies, forces and stresses, and our own optimiser moves the atoms and the cell, with the stress corrected for the finite cutoff.", "caveats": ["Holding 4f in the core can leave false steps in formation energy against La and Lu, which keep it in the valence. We haven't measured them in optB86b-vdW. A frozen 4f shell overstates the lanthanides' contraction. In our r²SCAN tests against measured cells, insulators' volumes were typically 2% too large with Pr or Nd and 1 to 2% too small with Dy to Tm, against 0.5% too large with Y, La or Lu.", "Our PAW files hold the 4f electrons of Er in the core, as those of a trivalent ion, so its 4f moments and levels are left out unless a method treats that shell by name."]}, "notes": ["Er is calculated as trivalent, with its 4f electrons held in the core, so their moment and levels are left out.", "Holding 4f in the core can leave false steps in formation energy against La and Lu, which keep it in the valence. We haven't measured them in optB86b-vdW. A frozen 4f shell overstates the lanthanides' contraction. In our r²SCAN tests against measured cells, insulators' volumes were typically 2% too large with Pr or Nd and 1 to 2% too small with Dy to Tm, against 0.5% too large with Y, La or Lu."], "structure": {"cell": {"a": 4.103, "b": 15.765, "c": 10.796}, "sites": [["Cs", "4c", 0, 0.2576, 0.25], ["Er", "4a", 0, 0, 0], ["Zn", "4c", 0, 0.5405, 0.25], ["Se", "4c", 0, 0.944, 0.25], ["Se", "8f", 0, 0.3805, 0.5553]], "relaxed_in": "optB86b-vdW", "starting_structure": "a measured one from the Crystallography Open Database", "before_relaxation": {"space_group": "Cmcm", "cell": {"a": 4.117, "b": 15.816, "c": 10.857}, "sites": [["Cs", "4c", 0, 0.2589, 0.25], ["Er", "4a", 0, 0, 0], ["Zn", "4c", 0, 0.5405, 0.25], ["Se", "4c", 0, 0.9456, 0.25], ["Se", "8f", 0, 0.3819, 0.5566]]}}, "values": {"volume_Å3_per_atom": 29.1, "density_g_per_cm3": 5.73, "formation_energy_eV_per_atom": -1.457, "band_gap_eV": 2.12, "least_direct_gap_eV": 2.12, "magnetic_order_without_4f_moments": "none"}, "measured": ["Measured at 153 K: a = 4.117 Å, b = 15.816 Å and c = 10.857 Å (Mitchell et al., Inorganic Chemistry, 2002; COD 4317674). The relaxed volume is 1.2% smaller. In the measured cell, the relaxed fractional coordinates put every atom within 0.03 Å of its measured place."], "notes_on_the_results": {"notes": ["Relaxed CsErZnSe₃: space group Cmcm, 12 atoms in the primitive cell, 29.10 Å³ per atom, 5.73 g/cm³", "Neighbours: Cs has 8 Se (2 at 3.58, 4 at 3.66 and 2 at 3.82 Å). Er has 6 Se (2 at 2.84 and 4 at 2.85 Å) [ErSe₆ octahedron]. Zn has 4 Se (2 at 2.44 and 2 at 2.55 Å) [ZnSe₄ tetrahedron, angles 107 to 119°]. Se1 has 2 Zn at 2.55 Å (107° apart), 2 Er at 2.84 Å and 2 Cs at 3.58 Å. Se2 has 1 Zn at 2.44 Å, 2 Er at 2.85 Å and 3 Cs (2 at 3.66 and 1 at 3.82 Å). The shortest Er–Zn distance is 3.45 Å and Cs–Zn 3.99 Å.", "Formation energy: −1.457 eV per atom, from bcc Cs (space group Im-3m), hcp Er (space group P6_3/mmc), hcp Zn (space group P6_3/mmc) and trigonal Se (space group P3_121).", "Magnetism: no moments survive from a start with parallel spins. Er's 4f moment is left out, since its 4f electrons are held in the core.", "Band gap (optB86b-vdW): 2.12 eV, direct, at Γ."]}, "run_times": {"this_calculation": ["The learned potential PET-OMat, first guess at the structure, which DFT may not use (12 atoms): 10 s on 4 vCPUs (AMD EPYC).", "VASP, optB86b-vdW single point, 2 runs (12 atoms): 82 s (20 k-points, spin-polarised, light settings) and 1.7 min (81 k-points) on 16 vCPUs (AMD EPYC).", "The learned potential PET-OMat, finite-difference Hessian to precondition DFT's relaxation (12 atoms): 15 s on 4 vCPUs (AMD EPYC).", "VASP, optB86b-vdW relaxation (12 atoms, 20 k-points, 3 steps): 1.9 min on 16 vCPUs (AMD EPYC).", "VASP, optB86b-vdW single point with band energies (12 atoms, 48 k-points, bands at 57 k-points): 2.6 min on 16 vCPUs (AMD EPYC).", "Together these used 2.1 vCPU-hours."]}}